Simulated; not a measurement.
{"formula": "IrSn4", "space_group": "Ccce", "property": "relaxed structure and formation energy", "method": {"name": "r²SCAN", "program": "our DFT code", "known_error": "On alloys and other crystals with few anions or none in our tests, it missed measured formation enthalpies by 0.05 eV per atom and volumes by 1.5% on average."}, "notes": ["A learned potential took the relaxation's first steps, and DFT finished it. No distortion of lower symmetry was looked for, except any that an order of spins or orbitals brings, so the crystal may be unstable against one.", "The values with spin–orbit coupling rest on a further run, with no atom moved. All the others leave it out. In our tests on six compounds, our DFT code and VASP differed by 0.01 eV per atom on average in the coupling's effect on the formation energy.", "The hull is built from a list of measured and predicted phases of these elements, in the same method. Most of those were relaxed by a learned potential and then loosely by DFT, which in a few left the potential's cell as it was.", "In our tests the cohesive energies of 22 transition metals missed by 0.4 eV per atom on average, and a compound carries its elements' errors in proportion.", "The states at the Fermi level are averaged over about 0.1 eV.", "The formation energy is relative to fcc Ir and grey Sn.", "A real form can lie above another if it is made at high pressure or temperature. DFT can also misrank two forms, as r²SCAN puts rutile above anatase, and hcp Co above bcc.", "r²SCAN puts grey tin, the reference for Sn, about 0.1 eV per atom too far below white tin, the metal (against the real difference in Mehl et al., arXiv:2010.07168). So a metal's formation energy can be about 0.1 eV too high for each Sn atom, as our fit to measured intermetallics also finds, with a wide scatter. That changes its energy above the hull only where elemental Sn is a competing phase."], "structure": {"origin_choice": 2, "cell": {"a": 6.328, "b": 11.552, "c": 6.341}, "sites": [["Ir", "4a", 0, 0.25, 0.25], ["Sn", "16i", 0.1761, 0.1228, 0.5748]], "relaxed_in": "r²SCAN", "before_relaxation": {"source": "a calculated one from the Materials Project", "space_group": "Ccce", "origin_choice": 2, "cell": {"a": 6.346, "b": 11.626, "c": 6.298}, "sites": [["Ir", "4a", 0, 0.25, 0.25], ["Sn", "16i", 0.1771, 0.1224, 0.5747]]}}, "values": {"formation_energy_eV_per_atom": -0.148, "energy_above_hull_meV_per_atom": 31, "cohesive_energy_eV_per_atom": 4.18, "band_gap_eV": 0.0, "states_at_fermi_level_per_eV_per_atom": 0.33, "unenhanced_sommerfeld_coefficient_mJ_per_K2_per_mol_of_atoms": 0.79, "density_g_per_cm3": 9.56, "volume_Å3_per_atom": 23.18, "magnetic_order": "none", "formation_energy_with_spin_orbit_eV_per_atom": -0.137, "band_gap_with_spin_orbit_eV": 0.0, "states_at_fermi_level_with_spin_orbit_per_eV_per_atom": 0.35, "dimensions_of_bonding": 3, "is_polar": false, "nearest_neighbours_Å": {"Ir–Sn": 2.76}, "neighbours": {"Ir": "8 Sn at 2.76 Å [square antiprism]", "Sn": "2 Ir at 2.76 Å and 7 Sn at 2.99 to 3.31 Å"}, "lowest_mixture_of_other_formulas": [{"formula": "IrSn2", "space_group": "Fm-3m", "share_of_atoms": 0.6, "formation_energy_eV_per_atom": -0.298, "structure_is_from": "the Materials Project"}, {"formula": "Sn", "share_of_atoms": 0.4}], "energy_above_that_mixture_meV_per_atom": 31}, "measured": ["Measured on Sn4Ir (I41/acd): Sommerfeld coefficient 1.1 mJ/(K² mol of atoms) (below 2.5 K, by specific heat, on a single crystal).", "Measured on Sn4Ir (I41/acd): band gap 0 eV (a metal, no gap).", "Measured on Sn4Ir (I41/acd): volume 22.66 Å³/atom (diffraction)."], "notes_on_the_results": {"notes": ["Another structure of this formula, one built by analogy with a form of RhSn₄, in space group P3_121, lies 18 meV per atom below the crystal. That structure has a formation energy of −0.166 eV per atom and 23.3 Å³ per atom, and is listed with 15 atoms in its primitive cell. On its own mesh of k-points, that structure's gap is zero in r²SCAN.", "The relaxed crystal is itself among the listed phases, one from the Materials Project, and the Materials Project or the COD lists a sample in its space group.", "No moments survive from a start with parallel spins."]}, "run_times": {"relaxation_and_ground_state": ["Our DFT code, r²SCAN single point, 4 runs (10 atoms): from 9 s (144 k-points, light settings) to 29 s (144 k-points, spin-polarised, light settings) on 4 vCPUs (AMD EPYC), summing to 78 s.", "Our DFT code, r²SCAN relaxation (10 atoms, 180 k-points, 5 steps): 38 s on 16 vCPUs (Intel Xeon).", "Our DFT code, r²SCAN single point with band energies (10 atoms, 200 k-points, bands at 186 k-points): 12 s on 16 vCPUs (AMD EPYC).", "Our DFT code, r²SCAN single point with density of states (10 atoms, 90 k-points, 720-point k-mesh for the density of states): 20 s on 16 vCPUs (Intel Xeon).", "Our DFT code, r²SCAN+SOC single point with density of states (10 atoms, 90 k-points, 720-point k-mesh for the density of states): 99 s on 16 vCPUs (AMD EPYC).", "Together these used 50 vCPU-minutes."]}}